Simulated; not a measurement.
{"formula": "Sc3NpS6", "space_group": "P2_1/m", "property": "magnetic ground state among collinear orders", "method": {"name": "r²SCAN", "program": "dft", "known_error": "On compounds of Ce, Yb and the actinides in our tests, it told rightly whether a magnet has a net moment or is an antiferromagnet in 29 of 41, and gave moments to 30 of 43 that have no magnetic order."}, "notes": ["The moments are spins alone, and a site's is that within a sphere whose radius is about 0.4 of its atom's shortest bond.", "A label such as S3 counts that element's sites, in the structure's order.", "The values with spin–orbit coupling rest on a further run, with no atom moved and the spins started along c. All the others leave it out. A small change in an actinide's spin doesn't show that the coupling matters little.", "A partly filled 5f shell has several states in r²SCAN, and a calculation can end in one that is up to 0.1 eV per atom above the lowest, with another gap and another ranking of the magnetic orders.", "The moments on neptunium are the spins alone, without the orbital moment, which opposes the spin and is usually as large or larger. The real moments on neptunium, and their order, may be quite different, or they may vanish.", "r²SCAN puts the filled 5f levels of neptunium too high and the empty ones too low, so the real gap may be much wider than r²SCAN's.", "The ground state's two gaps alone don't show whether spin–orbit coupling has inverted the bands.", "With spin–orbit coupling a gap in r²SCAN is usually too narrow, unless the bands are inverted, so it needn't be nearer the real one than the gap without."], "caution": "Some of these results are doubtful; see the notes after them.", "values": {"magnetic_order": "ferromagnetic", "kind_of_order_is_decided_in_this_method": false, "net_moment_μB_per_formula_unit": 4.0, "magnetisation_T": 0.23, "site_moments_μB": {"Np": 3.64, "S3": -0.04}, "with_spin_orbit": {"sizes_of_spin_moments_μB": {"Np": 3.48}, "net_spin_moment_μB_per_formula_unit": 3.87}, "without_it_on_the_same_k_points": {"sizes_of_spin_moments_μB": {"Np": 3.64}, "net_spin_moment_μB_per_formula_unit": 4.0}, "list_of_orders": [{"order": "parallel spins", "energy_meV_per_magnetic_atom": 0}, {"order": "spins opposed in none of the Np–Np pairs at 3.80 Å, none at 4.50 Å, none at 7.25 Å and all at 9.77 Å", "energy_meV_per_magnetic_atom": 0.0}, {"order": "spins opposed in none of the Np–Np pairs at 3.80 Å, none at 4.50 Å, all at 7.25 Å and all at 9.77 Å", "energy_meV_per_magnetic_atom": 0.1}, {"order": "spins opposed in none of the Np–Np pairs at 3.80 Å, none at 4.50 Å, all at 7.25 Å and none at 9.77 Å", "energy_meV_per_magnetic_atom": 0.3}, {"order": "spins opposed in all of the Np–Np pairs at 3.80 Å, half at 4.50 Å, half at 7.25 Å and half at 9.77 Å", "energy_meV_per_magnetic_atom": 20}]}, "structure": {"cell": {"a": 10.67, "b": 3.797, "c": 10.841, "beta": 109.45}, "sites": [["Sc", "2e", 0.0532, 0.25, 0.1633], ["Sc", "2e", 0.3411, 0.25, 0.9111], ["Sc", "2e", 0.8218, 0.25, 0.4999], ["Np", "2e", 0.446, 0.25, 0.3011], ["S", "2e", 0.0239, 0.25, 0.3874], ["S", "2e", 0.1091, 0.25, 0.9434], ["S", "2e", 0.3772, 0.25, 0.5371], ["S", "2e", 0.5816, 0.25, 0.9123], ["S", "2e", 0.7019, 0.25, 0.2496], ["S", "2e", 0.7729, 0.25, 0.7321]], "relaxed_in": "r²SCAN", "starting_structure": "a calculated one from the Alexandria database"}, "ground_state": {"method": "r²SCAN", "program": "dft", "energy_above_hull_meV_per_atom": 15}, "notes_on_the_results": {"notes": ["By their coarse meshes of k-points, the list's energies can be several meV off.", "The magnetic order is undecided, since the lowest states are too close to rank with confidence. One of them has opposed spins and no net moment, and the values are for another.", "This is the lowest state found from ten collinear starts. The list's distances and energies, per Np, are from rougher runs with fewer k-points, on the structure relaxed from parallel spins. With the full k-points, and relaxed only where that promised a gain, the best other state lies 0.1 meV per Np higher. In the rougher runs, an opposed order at +1.1 meV per Np has a gap in r²SCAN that is 0.13 eV wider than parallel spins'. The list leaves out further states, from +1.1 up."]}}